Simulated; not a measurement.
{"material": "amorphous Ge₄₅Ti₄₀Si₁₅ oxide", "family": "optical oxide films and glasses", "design": {"base": "Ge", "second": "Si", "second_percent": 15, "third": "Ti", "third_percent": 40, "fourth": null, "fourth_percent": 0}, "nominal_atomic_percent": {"Ge": 15.0, "O": 66.67, "Si": 5.0, "Ti": 13.33}, "method": "One cell of this glass, which learned potentials quenched from the melt and DFT then relaxed. One cell's values scatter about the glass's. Springs kept the hot anions from pairing. So fast a quench leaves more disorder than a real glass has, and the composition may really crystallise or unmix. VASP then calculated the cells in r²SCAN+rVV10 at one k-point, without spin. A cell counts as relaxed if no force is over 0.15 eV/Å. A learned potential proposes how the ions follow a strain or a field, and directions in which it slides are pinned. That can leave one cell's modulus a fifth too high. The moduli are Voigt's averages, an upper bound. Neighbours are counted within 1.32 times the cation's usual distance to its three nearest anions, and their means are over the cations. The mean bond length averages each kind of bond's median. The formation energy is from the elements' crystals and molecules, whose runs had their own cutoff and k-meshes, with no correction. The electrons' responses are plain r²SCAN's. The spectrum is of independent electrons on a finer mesh, with the empty bands raised by HSE06's shift. Tauc's line is fitted where α is 30,000 to 200,000 per cm, and no gap is given where it ends well below the cells' lowest transitions. The index is at 633 nm, from ε∞ in a finite field, with that spectrum's dispersion.", "check_against_measurements": {"summary": "Against measurements on dense films and bulk glasses of oxides and oxynitrides, this method's mean error, and its root-mean-square error in a change, were: density 1% low and 5% (45 cases); Young's modulus 18% low and 21% (29 cases); index 1% high and 3% (34 cases); dielectric constant κ 3% low and 37% (76 cases); Tauc gap 13% low and 23% (31 cases, and 1 with no value). Over amorphous materials of all sorts, they were 1% high and 2% for 50 bond lengths, and 1% high and 13% for 53 coordination numbers. No formation energy or thermal conductivity was compared.", "properties": {"density": {"bar": "met", "least_change_taken_as_resolved": "12%"}, "Young's modulus": {"bar": "missed, with an error in a change of 21% (23% among films), against a bar of 11% and 64% for predicting no change", "least_change_taken_as_resolved": "26%"}, "refractive index": {"bar": "missed, with an error in a change of 4.1% among films, against a bar of 3.5% and 19% for predicting no change", "least_change_taken_as_resolved": "7%"}, "dielectric constant κ": {"bar": "missed, with an error in a change of 37% (45% among films), against a bar of 15% and 90% for predicting no change", "least_change_taken_as_resolved": "57%"}, "Tauc gap": {"bar": "missed, with an error in a change of 23%, against a bar of 9% and 39% for predicting no change", "least_change_taken_as_resolved": "26%"}, "mean bond length": {"bar": "missed, with an error in a change of 2.7% among films, against a bar of 2% and 22% for predicting no change", "least_change_taken_as_resolved": "4%"}, "mean coordination number": {"bar": "missed, with an error in a change of 13% (15% among films), against a bar of 10% and 69% for predicting no change", "least_change_taken_as_resolved": "17%"}}}, "atoms_in_the_cell": {"Ge": 15, "O": 66, "Si": 5, "Ti": 13}, "density_g_per_cm3": 3.385, "youngs_modulus_gpa": 50.093, "mean_coordination": 4.242, "mean_bond_length_angstrom": 1.77, "formation_energy_ev_per_atom": -2.502, "static_dielectric_constant": 7.933, "refractive_index": 1.804, "tauc_gap_ev": 4.804, "bulk_modulus_gpa": 38.373, "shear_modulus_gpa": 19.531, "electronic_dielectric_constant": 3.148, "hse06_gap_between_levels_at_gamma_ev": 4.455, "failures": [], "structure_from_the_learned_potential": {"cubic_cell_side_angstrom": 11.293, "positions_angstrom": {"Ge": [[2.059, 7.109, 0.104], [9.313, 6.628, 9.927], [4.566, 5.348, 0.907], [8.7, 10.198, 3.052], [2.521, 1.974, 1.154], [7.961, 7.338, 7.275], [6.739, 8.532, 4.888], [8.908, 3.73, 10.954], [2.087, 8.104, 3.986], [3.937, 8.616, 6.557], [2.207, 2.906, 6.26], [1.01, 5.478, 5.235], [2.937, 10.988, 8.543], [5.12, 2.647, 10.75], [7.137, 8.523, 10.905]], "O": [[6.134, 1.8, 0.562], [3.001, 8.47, 10.863], [7.314, 9.947, 4.087], [2.683, 1.349, 5.593], [4.714, 10.013, 0.912], [6.38, 3.264, 6.932], [3.518, 7.662, 7.97], [0.685, 8.512, 7.798], [7.936, 0.874, 8.248], [7.918, 10.021, 10.452], [5.266, 6.914, 1.132], [8.066, 11.276, 1.83], [3.602, 3.544, 7.085], [5.252, 0.796, 6.4], [9.675, 8.928, 2.352], [7.652, 8.93, 7.966], [1.441, 5.917, 6.858], [0.992, 9.314, 4.573], [6.672, 6.167, 7.071], [10.055, 2.307, 4.941], [7.442, 4.626, 4.547], [9.259, 3.301, 7.21], [7.079, 2.398, 3.131], [0.486, 10.97, 6.692], [0.577, 2.902, 6.852], [4.129, 10.562, 9.704], [3.331, 10.581, 4.381], [5.562, 8.51, 10.193], [1.219, 6.555, 3.892], [2.114, 4.08, 4.855], [4.603, 2.563, 4.379], [2.626, 0.344, 1.818], [10.929, 10.659, 0.517], [8.161, 7.756, 5.563], [9.928, 5.136, 10.591], [5.195, 0.259, 3.103], [2.885, 3.215, 2.311], [3.494, 2.108, 11.006], [3.178, 1.36, 8.221], [2.861, 5.745, 0.886], [7.173, 8.551, 1.371], [10.1, 10.253, 8.577], [5.119, 4.414, 10.848], [3.214, 7.713, 5.27], [10.262, 1.685, 2.372], [1.466, 6.512, 9.847], [9.662, 2.152, 10.838], [0.738, 0.795, 4.068], [1.346, 10.645, 9.149], [9.648, 11.121, 4.179], [5.642, 2.203, 9.148], [10.713, 4.782, 5.393], [5.891, 7.703, 3.602], [9.334, 6.659, 8.154], [0.819, 7.777, 1.123], [5.227, 4.475, 2.337], [7.491, 6.069, 2.299], [8.241, 3.847, 1.249], [4.743, 5.134, 4.934], [3.11, 10.145, 6.959], [0.94, 2.063, 0.468], [10.059, 8.031, 10.656], [7.639, 6.93, 10.352], [7.79, 3.675, 9.611], [5.585, 8.978, 6.134], [2.941, 8.679, 2.584]], "Si": [[10.475, 1.174, 3.886], [10.446, 3.33, 6.118], [4.331, 9.363, 10.774], [6.488, 7.292, 2.146], [0.298, 10.08, 8.029]], "Ti": [[6.623, 1.055, 2.126], [3.729, 10.375, 2.42], [10.692, 1.196, 0.69], [3.876, 3.977, 3.727], [7.767, 2.677, 8.1], [1.776, 7.119, 8.162], [6.26, 4.833, 5.86], [10.693, 8.894, 0.836], [4.403, 0.774, 4.834], [7.232, 4.274, 2.718], [4.724, 2.147, 7.567], [8.334, 10.427, 8.736], [1.539, 10.946, 5.201]]}}, "structure_relaxed_by_dft": {"cubic_cell_side_angstrom": 11.257, "positions_angstrom": {"Ge": [[2.072, 7.168, 0.138], [9.233, 6.618, 9.849], [4.537, 5.309, 0.89], [8.705, 10.162, 3.061], [2.454, 1.846, 1.191], [7.792, 7.246, 7.217], [6.642, 8.529, 4.831], [8.787, 3.749, 10.93], [2.176, 7.999, 3.935], [3.91, 8.685, 6.558], [2.381, 2.719, 6.495], [1.187, 5.368, 5.296], [2.819, 11.122, 8.418], [5.04, 2.567, 10.758], [7.048, 8.521, 10.816]], "O": [[6.152, 1.851, 0.603], [2.933, 8.575, 10.811], [7.306, 9.952, 4.094], [2.738, 1.316, 5.459], [4.737, 10.083, 0.803], [6.469, 3.19, 6.971], [3.52, 7.786, 8.013], [0.708, 8.505, 7.764], [7.891, 0.858, 8.146], [7.885, 10.003, 10.362], [5.328, 6.844, 1.021], [8.118, 11.256, 1.814], [3.888, 3.564, 6.987], [5.272, 0.719, 6.386], [9.627, 8.842, 2.38], [7.541, 8.856, 7.91], [1.597, 5.872, 6.911], [1.052, 9.232, 4.432], [6.449, 6.111, 7.052], [10.173, 2.231, 5.074], [7.186, 4.588, 4.653], [9.401, 3.309, 7.305], [7.163, 2.405, 3.147], [0.468, 10.908, 6.54], [0.719, 2.848, 7.002], [4.028, 10.65, 9.551], [3.415, 10.495, 4.328], [5.49, 8.582, 10.057], [1.41, 6.39, 3.892], [2.192, 3.904, 4.978], [4.745, 2.602, 4.451], [2.573, 0.201, 1.822], [10.82, 10.629, 0.56], [8.007, 7.643, 5.498], [9.836, 5.118, 10.522], [5.196, 0.3, 3.039], [2.887, 3.07, 2.34], [3.442, 1.937, 11.006], [3.043, 1.552, 7.999], [2.853, 5.796, 0.941], [7.149, 8.54, 1.319], [10.004, 10.179, 8.429], [4.953, 4.333, 10.766], [3.227, 7.71, 5.308], [10.181, 1.758, 2.443], [1.496, 6.523, 9.856], [9.541, 2.167, 10.865], [0.799, 0.744, 3.939], [1.235, 10.762, 9.031], [9.659, 11.076, 4.192], [5.548, 1.985, 9.196], [10.825, 4.726, 5.47], [5.734, 7.849, 3.492], [9.201, 6.589, 8.069], [0.819, 7.815, 1.162], [5.19, 4.43, 2.316], [7.427, 6.118, 2.508], [8.02, 3.98, 1.198], [4.561, 5.235, 4.8], [3.031, 10.213, 6.872], [0.868, 1.995, 0.525], [10.02, 7.994, 10.596], [7.553, 6.925, 10.266], [7.671, 3.625, 9.583], [5.552, 9.041, 6.108], [3.056, 8.558, 2.531]], "Si": [[10.496, 1.169, 3.916], [10.593, 3.284, 6.213], [4.269, 9.458, 10.637], [6.442, 7.308, 2.121], [0.256, 10.064, 7.909]], "Ti": [[6.668, 1.073, 2.137], [3.788, 10.28, 2.371], [10.548, 1.193, 0.764], [3.81, 3.898, 3.762], [7.895, 2.663, 8.067], [1.817, 7.135, 8.177], [5.951, 4.766, 5.883], [10.614, 8.858, 0.843], [4.443, 0.763, 4.792], [7.12, 4.299, 2.77], [4.953, 2.13, 7.521], [8.247, 10.361, 8.63], [1.589, 10.86, 5.087]]}}, "run_times": ["melt and quench on the learned potential PET-MAD-S 1.6 (with VASP's single points, to correct its pressure), 6 runs (99 to 102 atoms): 8,168 to 12,811 s each on 4 vCPUs (AMD EPYC).", "r²SCAN+rVV10 relaxation in VASP, 6 runs (99 to 102 atoms): 688 to 2,841 s each on 16 vCPUs (AMD EPYC, Intel Xeon).", "r²SCAN response to a field in VASP, 4 runs (99 to 102 atoms): 2,881 to 4,097 s each on 16 vCPUs (AMD EPYC).", "r²SCAN+rVV10 force constants in VASP, 4 runs (99 to 102 atoms): 1,503 to 1,816 s each on 16 vCPUs (AMD EPYC).", "r²SCAN+rVV10 elastic constants in VASP, 5 runs (99 to 102 atoms): 1,656 to 3,212 s each on 16 vCPUs (AMD EPYC).", "HSE06 levels in VASP, 4 runs (99 to 102 atoms): 315 to 1,572 s each on 16 vCPUs (AMD EPYC).", "r²SCAN optical spectrum in VASP, 4 runs (99 to 102 atoms): 547 to 1,484 s each on 16 vCPUs (AMD EPYC, Intel Xeon).", "r²SCAN+rVV10 elastic constants in VASP, with no result: 3,276 s on 16 vCPUs (AMD EPYC)."]}